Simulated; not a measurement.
{"material": "amorphous Al₇₀Zr₂₄Si₆ oxide", "nominal_atomic_percent": {"Al": 26.42, "O": 62.26, "Si": 2.26, "Zr": 9.06}, "how_its_cells_were_made": "The learned potential PET-MAD-S 1.6 cooled 6 melts of about 98 atoms (starting temperature 3300 to 3900 K) at 72 to 87 K/ps, with its pressure corrected to DFT's, to 45% of their starting temperature, and then to 300 K in a few ps. VASP, in r²SCAN+rVV10 without spin, then relaxed each glass's atoms and volume at 0 K. Springs kept the hot anions from pairing. So fast a quench leaves more disorder than a real glass has, and the composition may really crystallise or unmix.", "cells": 6, "density": {"method": "The volume that VASP's r²SCAN+rVV10 gave after the learned potential's quench.", "known_error": "It was 4% from the measured density (root mean square) in 45 oxide glasses and dense films.", "g_per_cm3": 3.78}, "thermal_conductivity": {"method": "Calculated by the harmonic theory of Allen and Feldman, in r²SCAN+rVV10 without spin, by our plane-wave PAW DFT code. That relaxed each cell's atoms again at its volume, to 0.003 eV/Å, and found its force constants by perturbation theory, at 500 eV and Γ. They were interpolated to 4×4×4 wavevectors, with the long-ranged forces of the Born charges. A mode's diffusivity sums its couplings to the others by the heat flux, and we gave that sum's delta function a Gaussian's standard deviation of 1.4 to 1.5 meV, which is four spacings of the lower half of the modes. The modes have Bose–Einstein statistics, and the structure is frozen at every temperature. Anharmonicity, the long free paths of sound waves, any electrons' heat and a film's interfaces are left out.", "known_error": "It usually reads low, and it failed its check on films. For about 55 bulk oxide glasses at room temperature, it gave a median 0.8 of the measured value, and 0.65 to 1.1 for eight in ten. About a quarter of those were measured as diffusivities, which we multiplied by our own heat capacities. For 19 oxide and nitride films the median was 0.8 too, but that range was 0.5 to 1.6, and it predicted the changes between one laboratory's films no better than assuming none. In–Zn and In–Ga–Zn oxides read 0.45 to 0.75, and no oxide of Hf or Zr could be checked. Other temperatures are nearly unchecked, and the cold values can be much lower still, as Si₃N₄'s was at 100 K.", "numerical_tests": "In tests on three to fourteen oxide cells each, other k-points, a higher cutoff or HSE06 moved the value at 300 K by under 2%. Twice the atoms moved Al₂O₃'s by 2%, and SiO₂'s by −1 ± 8%. VASP's force constants, with our own sum, agreed within 3% in two cells.", "at_300_k_w_per_m_k": 1.18, "its_standard_error_over_the_cells": 0.02, "by_cell_at_300_k_w_per_m_k": {"1": 1.21, "2": 1.12, "3": 1.12, "4": 1.24, "5": 1.25, "6": 1.16}, "thermal_diffusivity_at_300_k_mm2_per_s": 0.49, "by_temperature_w_per_m_k": {"100 K": 0.482, "150 K": 0.737, "200 K": 0.933, "250 K": 1.08, "300 K": 1.18, "400 K": 1.32, "500 K": 1.4, "600 K": 1.45}}, "minimum_thermal_conductivity": {"method": "Cahill and Pohl's formula, for comparison, with the speeds of sound from Voigt's averages of VASP's r²SCAN+rVV10 elastic constants. For those a learned potential proposed how the ions follow a strain.", "known_error": "For about 75 oxides and nitrides, the value at 300 K was a median 1.0 times the measured one, and 0.7 to 1.6 for eight in ten. Such cells' Young's moduli average about a fifth under the measured ones, so the speeds are probably a tenth low.", "longitudinal_and_transverse_speeds_km_per_s": [6.91, 3.8], "at_300_k_w_per_m_k": 1.3, "at_high_temperature_w_per_m_k": 1.6}, "thermodynamics": {"method": "Our harmonic sums over the same r²SCAN+rVV10 modes of our DFT code, at constant volume.", "known_error": "They weren't checked against measurements. They leave out anharmonicity, expansion, the glass transition and the configurational entropy.", "heat_capacity_j_per_g_k": {"100 K": 0.202, "150 K": 0.343, "200 K": 0.465, "250 K": 0.564, "300 K": 0.641, "400 K": 0.745, "500 K": 0.809, "600 K": 0.848}, "vibrational_entropy_at_300_k_j_per_k_and_mole_of_atoms": 14.6, "zero_point_energy_mev_per_atom": 86.0}, "vibrations": {"method": "Our sums over the same harmonic r²SCAN+rVV10 modes and Allen–Feldman diffusivities of our DFT code, with the cells pooled. A participation ratio is 1 where all atoms share a mode's energy equally.", "known_error": "They weren't checked against measurements. In four cells of various glasses, VASP's wavenumbers agreed within about 5 cm⁻¹ (root mean square). So small a cell describes the lowest band poorly, and overstates a localised mode's participation ratio.", "columns": ["per cent of the modes", "their mean diffusivity in mm²/s", "per cent of the conductivity at 300 K", "their mean participation ratio at Γ", "per cent of the infrared intensity at Γ, by the Born charges of every cell"], "by_wavenumber_per_cm": {"0 to 100": [3.6, 1.0, 10.9, 0.27, 0.6], "100 to 200": [12.4, 0.623, 22.6, 0.36, 2.9], "200 to 300": [14.9, 0.532, 21.5, 0.46, 6.2], "300 to 400": [14.4, 0.475, 16.7, 0.48, 11.7], "400 to 500": [13.5, 0.42, 11.9, 0.44, 17.0], "500 to 600": [11.7, 0.373, 7.7, 0.41, 16.8], "600 to 700": [9.9, 0.299, 4.3, 0.33, 15.9], "700 to 800": [8.1, 0.262, 2.5, 0.27, 12.6], "800 to 900": [6.9, 0.231, 1.4, 0.17, 9.1], "900 to 1000": [3.3, 0.208, 0.5, 0.11, 4.1], "1000 to 1100": [1.1, 0.068, 0.0, 0.03, 2.3], "1100 to 1200": [0.2, 0.062, 0.0, 0.03, 0.7]}}, "dielectric_response": {"method": "Perturbation theory in r²SCAN+rVV10 by our DFT code, on a shifted 2×2×2 mesh, with the ions' part from the harmonic modes at Γ. One soft mode can dominate that part in a cell, so these are medians over every cell.", "known_error": "These weren't themselves checked against measurements. In 356 oxide cells both constants were a median 2% above those of a method in VASP, whose static constant erred by about 25% against measured oxides. That one was 1.6 to 1.8 times too high for five of nine films with much La or Zr, and only 0.4 to 0.6 of the four highest measured constants, those of Nb₂O₅, SrTa₂O₆, LaLuO₃ and a bismuth borate.", "electronic_dielectric_constant": 3.29, "static_dielectric_constant": 11.6, "mean_born_charges_e": {"Al": 2.86, "O": -2.02, "Si": 3.34, "Zr": 4.67}}, "run_times": ["r²SCAN+rVV10 relaxation, perturbation theory with a field and Allen–Feldman sums in our DFT code, 6 runs (98 to 101 atoms): 352 to 402 s each on 16 vCPUs (AMD EPYC)."]}